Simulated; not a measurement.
{"formula": "RbK2Mg2F7", "space_group": "I4/mmm", "property": "electric field gradients and quadrupole couplings", "method": {"name": "r²SCAN", "program": "dft", "known_error": "In our tests on 74 crystals, 83 quadrupole couplings of various elements lay typically 10% from the measured ones, and within 25% four times in five, though small ones can be far off."}, "notes": ["The gradients are for atoms at rest. Vzz is the tensor's principal value of largest size. A coupling is the size of eQVzz/h, for the isotope's tabulated quadrupole moment Q (Stone, IAEA, INDC(NDS)-0833, 2021). A site's number counts its element's sites in the structure's order.", "The remaining notes are on the crystal's structure and ground state.", "The gap of a halide in r²SCAN is typically 25 to 35% too narrow, by our tests."], "structure": {"cell": {"a": 4.008, "c": 21.231}, "sites": [["Rb", "2a", 0, 0, 0], ["K", "4e", 0, 0, 0.1866], ["Mg", "4e", 0, 0, 0.4033], ["F", "2b", 0, 0, 0.5], ["F", "4e", 0, 0, 0.3099], ["F", "8g", 0, 0.5, 0.0969]], "relaxed_in": "r²SCAN", "starting_structure": "a calculated one, made by putting other elements into a structure from the Materials Project or the Crystallography Open Database and relaxing it with the learned potential PET-OMat"}, "values": {"sites": {"Rb": {"Vzz_1e21_V_per_m2": 0.47, "asymmetry": 0.0, "isotope": "87Rb", "quadrupole_coupling_size_MHz": 1.53, "highest_NQR_line_MHz": 0.764}, "K": {"Vzz_1e21_V_per_m2": -0.86, "asymmetry": 0.0, "isotope": "39K", "quadrupole_coupling_size_MHz": 1.25, "highest_NQR_line_MHz": 0.625}, "Mg": {"Vzz_1e21_V_per_m2": -0.115, "asymmetry": 0.0, "Vzz_axis": "along c (towards a neighbouring F)", "isotope": "25Mg", "quadrupole_coupling_size_MHz": 0.552, "highest_NQR_line_MHz": 0.166}, "F1": {"Vzz_1e21_V_per_m2": 5.46, "asymmetry": 0.0}, "F2": {"Vzz_1e21_V_per_m2": 1.93, "asymmetry": 0.0}, "F3": {"Vzz_1e21_V_per_m2": 4.83, "asymmetry": 0.03}}}, "ground_state": {"method": "r²SCAN", "program": "dft", "energy_above_hull_meV_per_atom": 8, "magnetic_order": "none"}, "run_times": {"this_property": ["r²SCAN single point with electric field gradients (12 atoms, 243 k-points): 12 s on 4 vCPUs (Intel Xeon)."]}}